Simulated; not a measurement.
{"series": "Ions by the loss of Cp from IrCp(C2H4)ₙ, in the gas", "what_changes": "the number of C2H4 ligands, n", "about": "These values are gathered from the members' own records, and the series may have further members that aren't given here. A pair of members is compared in the methods that have both. The methods disagree on it if two put it in opposite orders, each by more than any stated margin, and it's otherwise too close to tell if one is within that margin. Signs are counted likewise. A percentage is null where the mean size is within the margin. Agreement between methods doesn't show that they're right.", "quantities": [{"quantity": "the threshold at 0 K of dissociative attachment, with the electron on what is lost, in eV", "methods_and_checks": ["A threshold is the least energy that an electron has to bring for the parts at rest, with no barrier or resonance calculated, and a negative one means that the step gives out energy. Single points in PySCF, in a triple-zeta basis with diffuse functions (quadruple zeta for CCSD(T)), on ωB97X-D3(BJ) structures, with a shared spin–orbit shift and, unless the value is vertical, zero-point energy. A member may never have been made. Each ion has the lowest form that any start reached. Other isomers weren't searched for, and may lie lower. Thresholds of attachment aren't checked against measurements."], "members": [{"member": "e⁻ + IrCp → Ir + Cp⁻", "note": "The spin–orbit shift, which is only rough for a transition metal's ions, is 0.36 eV for this value.", "ωB97M-V": 1.12, "PBE0-D3(BJ)": 1.18, "r²SCAN-D4": 1.35, "B2GP-PLYP-D3(BJ)": 1.25, "CCSD(T)": 1.22}, {"member": "e⁻ + IrCp(C2H4) → Ir(C2H4) + Cp⁻", "ωB97M-V": 2.06, "PBE0-D3(BJ)": 2.15, "r²SCAN-D4": 2.13, "B2GP-PLYP-D3(BJ)": 2.21, "CCSD(T)": 2.15}, {"member": "e⁻ + IrCp(C2H4)2 → Ir(C2H4)2 + Cp⁻", "ωB97M-V": 1.94, "PBE0-D3(BJ)": 2.01, "r²SCAN-D4": 1.89, "B2GP-PLYP-D3(BJ)": 2.19}], "agreement": {"margin": 0.05, "all methods": {"on_each_member's_sign": {"agree": 3, "disagree": 0}, "on_each_pair's_order": {"agree": 2, "disagree": 0, "too_close_to_tell": 1}}, "PBE0-D3(BJ) against ωB97M-V": {"on_each_member's_sign": {"agree": 3, "disagree": 0}, "on_each_pair's_order": {"agree": 3, "disagree": 0}, "mean_difference": 0.0733, "mean_absolute_difference_as_percent_of_the_mean_size": 4.3, "mean_absolute_difference_in_changes_between_members_as_percent_of_their_mean_size": 3.2}, "r²SCAN-D4 against ωB97M-V": {"on_each_member's_sign": {"agree": 3, "disagree": 0}, "on_each_pair's_order": {"agree": 3, "disagree": 0}, "mean_difference": 0.0833, "mean_absolute_difference_as_percent_of_the_mean_size": 6.8, "mean_absolute_difference_in_changes_between_members_as_percent_of_their_mean_size": 29.8}, "B2GP-PLYP-D3(BJ) against ωB97M-V": {"on_each_member's_sign": {"agree": 3, "disagree": 0}, "on_each_pair's_order": {"agree": 2, "disagree": 0, "too_close_to_tell": 1}, "mean_difference": 0.177, "mean_absolute_difference_as_percent_of_the_mean_size": 10.4, "mean_absolute_difference_in_changes_between_members_as_percent_of_their_mean_size": 12.8}, "CCSD(T) against ωB97M-V": {"on_each_member's_sign": {"agree": 2, "disagree": 0}, "on_each_pair's_order": {"agree": 1, "disagree": 0}, "mean_difference": 0.095, "mean_absolute_difference_as_percent_of_the_mean_size": 6.0, "mean_absolute_difference_in_changes_between_members_as_percent_of_their_mean_size": 1.1}}}, {"quantity": "the threshold at 0 K of dissociative ionisation, in eV", "methods_and_checks": ["A threshold is the least energy that an electron has to bring for the parts at rest, with no barrier or resonance calculated, and a negative one means that the step gives out energy. Single points in PySCF, in a triple-zeta basis with diffuse functions (quadruple zeta for CCSD(T)), on ωB97X-D3(BJ) structures, with a shared spin–orbit shift and, unless the value is vertical, zero-point energy. A member may never have been made. Each ion has the lowest form that any start reached. Other isomers weren't searched for, and may lie lower. The check that follows covers only the members that are marked as within it. On 16 measured thresholds of dissociative ionisation (of halomethanes, three hydrides and three carbonyls), ωB97M-V is off by a mean of 0.25 eV (2.1%), which passes the limit of 3% that was set beforehand, as do its trends."], "members": [{"member": "e⁻ + IrCp → Ir⁺ + Cp + 2 e⁻", "note": "The methods disagree on the spin of Ir⁺: the triplet is lower in ωB97M-V, by up to 0.13 eV. The relaxed Ir⁺ is taken as the quintet in every method. CCSD(T) is unsure, since its triples move it by 0.71 eV for this value.", "ωB97M-V": 11.77, "PBE0-D3(BJ)": 11.77, "r²SCAN-D4": 11.88, "B2GP-PLYP-D3(BJ)": 11.89, "CCSD(T)": 11.7}, {"member": "e⁻ + IrCp(C2H4) → Ir(C2H4)⁺ + Cp + 2 e⁻", "note": "CCSD(T) is unsure, since its triples move it by 0.66 eV for this value.", "ωB97M-V": 11.29, "PBE0-D3(BJ)": 11.37, "r²SCAN-D4": 11.38, "B2GP-PLYP-D3(BJ)": 11.7, "CCSD(T)": 11.61}, {"member": "e⁻ + IrCp(C2H4)2 → Ir(C2H4)2⁺ + Cp + 2 e⁻", "note": "The triplet of Ir(C2H4)2⁺ lies too close to its singlet to be sure of its spin.", "ωB97M-V": 11.31, "PBE0-D3(BJ)": 11.18, "r²SCAN-D4": 11.04, "B2GP-PLYP-D3(BJ)": 11.45}], "agreement": {"margin": 0.05, "all methods": {"on_each_member's_sign": {"agree": 3, "disagree": 0}, "on_each_pair's_order": {"agree": 2, "disagree": 0, "too_close_to_tell": 1}}, "PBE0-D3(BJ) against ωB97M-V": {"on_each_member's_sign": {"agree": 3, "disagree": 0}, "on_each_pair's_order": {"agree": 2, "disagree": 0, "too_close_to_tell": 1}, "mean_difference": -0.0167, "mean_absolute_difference_as_percent_of_the_mean_size": 0.6, "mean_absolute_difference_in_changes_between_members_as_percent_of_their_mean_size": 43.8}, "r²SCAN-D4 against ωB97M-V": {"on_each_member's_sign": {"agree": 3, "disagree": 0}, "on_each_pair's_order": {"agree": 2, "disagree": 0, "too_close_to_tell": 1}, "mean_difference": -0.0233, "mean_absolute_difference_as_percent_of_the_mean_size": 1.4, "mean_absolute_difference_in_changes_between_members_as_percent_of_their_mean_size": 79.2}, "B2GP-PLYP-D3(BJ) against ωB97M-V": {"on_each_member's_sign": {"agree": 3, "disagree": 0}, "on_each_pair's_order": {"agree": 2, "disagree": 0, "too_close_to_tell": 1}, "mean_difference": 0.223, "mean_absolute_difference_as_percent_of_the_mean_size": 1.9, "mean_absolute_difference_in_changes_between_members_as_percent_of_their_mean_size": 60.4}, "CCSD(T) against ωB97M-V": {"on_each_member's_sign": {"agree": 2, "disagree": 0}, "on_each_pair's_order": {"agree": 1, "disagree": 0}, "mean_difference": 0.125, "mean_absolute_difference_as_percent_of_the_mean_size": 1.7, "mean_absolute_difference_in_changes_between_members_as_percent_of_their_mean_size": 81.3}}}, {"quantity": "the threshold at 0 K of dissociative attachment, with the electron on what remains, in eV", "methods_and_checks": ["A threshold is the least energy that an electron has to bring for the parts at rest, with no barrier or resonance calculated, and a negative one means that the step gives out energy. Single points in PySCF, in a triple-zeta basis with diffuse functions (quadruple zeta for CCSD(T)), on ωB97X-D3(BJ) structures, with a shared spin–orbit shift and, unless the value is vertical, zero-point energy. A member may never have been made. Each ion has the lowest form that any start reached. Other isomers weren't searched for, and may lie lower. Thresholds of attachment aren't checked against measurements."], "members": [{"member": "e⁻ + IrCp → Ir⁻ + Cp", "ωB97M-V": 1.51, "PBE0-D3(BJ)": 1.5, "r²SCAN-D4": 1.45, "B2GP-PLYP-D3(BJ)": 1.58, "CCSD(T)": 1.37}, {"member": "e⁻ + IrCp(C2H4) → Ir(C2H4)⁻ + Cp", "note": "The triplet of Ir(C2H4)⁻ lies too close to its singlet to be sure of its spin. In ωB97M-V, Ir(C2H4)⁻ is a mixture of spins (⟨S²⟩ is 0.20, against 0.00 for a pure singlet), and no energy is corrected for that.", "ωB97M-V": 3.36, "PBE0-D3(BJ)": 3.24, "r²SCAN-D4": 3.06, "B2GP-PLYP-D3(BJ)": 3.6, "CCSD(T)": 3.08}, {"member": "e⁻ + IrCp(C2H4)2 → Ir(C2H4)2⁻ + Cp", "ωB97M-V": 3.05, "PBE0-D3(BJ)": 2.95, "r²SCAN-D4": 2.76, "B2GP-PLYP-D3(BJ)": 3.09}], "agreement": {"margin": 0.05, "all methods": {"on_each_member's_sign": {"agree": 3, "disagree": 0}, "on_each_pair's_order": {"agree": 3, "disagree": 0}}, "PBE0-D3(BJ) against ωB97M-V": {"on_each_member's_sign": {"agree": 3, "disagree": 0}, "on_each_pair's_order": {"agree": 3, "disagree": 0}, "mean_difference": -0.0767, "mean_absolute_difference_as_percent_of_the_mean_size": 2.9, "mean_absolute_difference_in_changes_between_members_as_percent_of_their_mean_size": 5.9}, "r²SCAN-D4 against ωB97M-V": {"on_each_member's_sign": {"agree": 3, "disagree": 0}, "on_each_pair's_order": {"agree": 3, "disagree": 0}, "mean_difference": -0.217, "mean_absolute_difference_as_percent_of_the_mean_size": 8.2, "mean_absolute_difference_in_changes_between_members_as_percent_of_their_mean_size": 13.0}, "B2GP-PLYP-D3(BJ) against ωB97M-V": {"on_each_member's_sign": {"agree": 3, "disagree": 0}, "on_each_pair's_order": {"agree": 3, "disagree": 0}, "mean_difference": 0.117, "mean_absolute_difference_as_percent_of_the_mean_size": 4.4, "mean_absolute_difference_in_changes_between_members_as_percent_of_their_mean_size": 10.8}, "CCSD(T) against ωB97M-V": {"on_each_member's_sign": {"agree": 2, "disagree": 0}, "on_each_pair's_order": {"agree": 1, "disagree": 0}, "mean_difference": -0.21, "mean_absolute_difference_as_percent_of_the_mean_size": 8.6, "mean_absolute_difference_in_changes_between_members_as_percent_of_their_mean_size": 7.6}}}]}